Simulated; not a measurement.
{"formula": "Sn3O4", "space_group": "P2_1/c", "property": "relaxed structure and formation energy", "method": {"name": "r²SCAN+rVV10", "program": "dft", "known_error": "On layered crystals in our tests, it missed measured formation enthalpies by 0.08 eV per atom and volumes by 1.9% on average. Its competing phases and elements may have used one too. Put on one zero, their energies agreed within 0.13 meV per atom in nine of ten, but about one magnetic run in fifty ended in another state."}, "notes": ["The values with spin–orbit coupling rest on a further run, with no atom moved. All the others leave it out.", "The hull is built from a list of measured and predicted phases of these elements, in the same method. Most of those were relaxed by a learned potential and then loosely by DFT, which in a few left the potential's cell as it was.", "A label such as Sn1 counts that element's sites, in the structure's order.", "The formation energy is relative to grey Sn and O₂ molecules.", "The gap in r²SCAN+rVV10 is typically 20 to 30% too narrow, by our tests."], "values": {"formation_energy_eV_per_atom": -1.65, "energy_above_hull_meV_per_atom": 25, "cohesive_energy_eV_per_atom": 4.76, "band_gap_eV": 2.08, "gap_is_direct": false, "least_direct_gap_eV": 2.36, "density_g_per_cm3": 6.18, "volume_Å3_per_atom": 16.14, "magnetic_order": "none", "formation_energy_with_spin_orbit_eV_per_atom": -1.64, "band_gap_with_spin_orbit_eV": 2.07, "least_direct_gap_with_spin_orbit_eV": 2.36, "dimensions_of_bonding": 2, "is_polar": false, "nearest_neighbours_Å": {"Sn–O": 2.06}, "neighbours": {"Sn1": "6 O (4 at 2.06 and 2 at 2.07 Å) [SnO₆ octahedron, angles 78 to 102°]", "Sn2": "3 O (1 at 2.07 and 2 at 2.11 Å) [SnO₃ trigonal pyramid]", "O1": "3 Sn (2 at 2.06 and 1 at 2.11 Å)", "O2": "3 Sn (2 at 2.07 and 1 at 2.11 Å)"}, "shortest_distances_of_other_pairs_Å": {"Sn–Sn": 3.26}, "lowest_mixture_of_other_formulas": [{"formula": "SnO2", "space_group": "P4_2/mnm", "share_of_atoms": 0.857, "formation_energy_eV_per_atom": -1.953, "structure_is_from": "the Materials Project"}, {"formula": "Sn", "share_of_atoms": 0.143}], "energy_above_that_mixture_meV_per_atom": 25}, "measured": ["Measured on Sn3O4 (P21/c): band gap 2.46 eV (powder, nanostructure, UV-vis diffuse reflectance).", "Measured on Sn3O4 (P21/c): band gap 2.61 eV (nanostructure, diffuse reflectance)."], "structure": {"cell": {"a": 8.142, "b": 4.843, "c": 5.751, "beta": 94.85}, "sites": [["Sn", "2a", 0, 0, 0], ["Sn", "4e", 0.3263, 0.0018, 0.7091], ["O", "4e", 0.0965, 0.1975, 0.7245], ["O", "4e", 0.2313, 0.6802, 0.5028]], "relaxed_in": "r²SCAN+rVV10", "before_relaxation": {"source": "a calculated one from the Materials Cloud three-dimensional crystals database, as copied in the data set Massive Atomic Diversity", "space_group": "P2_1/c", "cell": {"a": 8.02, "b": 4.857, "c": 5.779, "beta": 94.56}, "sites": [["Sn", "2a", 0, 0, 0], ["Sn", "4e", 0.3321, 0.002, 0.7056], ["O", "4e", 0.0984, 0.1974, 0.7241], ["O", "4e", 0.2367, 0.6769, 0.5017]]}}, "notes_on_the_results": {"notes": ["DFT reaches this structure both by itself and after a learned potential has taken the relaxation's first steps. No distortion of lower symmetry was looked for, except any that an order of spins or orbitals brings, so the crystal may be unstable against one.", "Through its 6 O, Sn1 shares edges with 2 Sn, and corners with 8 Sn (Sn–O–Sn 126 to 131°). Through its 3 O, Sn2 shares an edge with 1 Sn, and corners with 4 Sn (Sn–O–Sn 126 to 129°).", "The strongest bonds, judged by their lengths, form layers, and the shortest contact between those is Sn–Sn at 3.72 Å.", "Another structure of this formula, one built by analogy with a form of Pb₃O₄, in space group P4_2/mbc, lies 24 meV per atom above the crystal.", "No moments survive from a start with parallel spins.", "The band gap is indirect, from a point near k = (0.02, 0, −0.34) to a point near k = (0.5, 0.11, 0). The least direct gap lies at the zone-boundary point k = (0.5, 0, 0). Here k is in the reciprocal axes of the conventional cell."]}, "run_times": {"relaxation_and_ground_state": ["r²SCAN+rVV10 single point, 3 runs (14 atoms): from 6 s (24 k-points) to 9 s (48 k-points, spin-polarised) on 4 vCPUs (AMD EPYC), summing to 23 s.", "r²SCAN+rVV10 relaxation, 3 runs (14 atoms): from 7 s (24 k-points, 4 steps) to 33 s (36 k-points, 8 steps) on 4 vCPUs (Intel Xeon), summing to 62 s.", "r²SCAN+rVV10 relaxation (14 atoms, 160 k-points, 2 steps): 6 s on 16 vCPUs (AMD EPYC).", "r²SCAN+rVV10 single point with band energies, 3 runs (14 atoms, 48 k-points): from 8 s (bands at 10 k-points) to 26 s (bands at 97 k-points) on 4 vCPUs, summing to 44 s.", "r²SCAN+rVV10+SOC single point with band energies (14 atoms, 24 k-points, bands at 16 k-points): 24 s on 4 vCPUs (AMD EPYC).", "Together these used 12 vCPU-minutes."]}}